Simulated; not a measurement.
{"formula": "C19H13IN2O2", "space_group": "P2_1", "property": "Bader charges", "method": {"name": "r²SCAN+rVV10, with Bader's analysis of the density", "program": "our DFT code", "known_error": "In our tests on over 100 crystals, our DFT code's and VASP's mean charges of an element differed by 0.01 e in the median, and by about 0.3 e at most, in perchlorates, where our DFT code's match a calculation with all the electrons."}, "notes": ["Sites are numbered by element in the order of the structure's list, and are given only where an element's atoms differ by 0.05 e or more.", "A Bader charge is not an oxidation state: in a salt it's usually smaller, and in an alloy it also counts how the atoms share the space.", "Our own script averages the atoms' charges, and gives any maximum of the density on a bond between two like atoms of a non-metal or metalloid to those atoms.", "The values leave out spin–orbit coupling.", "The remaining notes are on the crystal's structure and ground state.", "In a crystal of molecules, the gap in r²SCAN+rVV10 was typically 35 to 45% narrower than by G₀W₀ in our tests."], "values": {"mean_charges_e": {"C": 0.21, "H": 0.07, "O": -1.23, "N": -1.29, "I": 0.18}, "charges_of_unlike_sites_e": {"C1": -0.25, "C2": 0.01, "C3": 1.06, "C4": 0.0, "C5": 1.49, "C6": 0.54, "C7": -0.03, "C8": 1.49, "C9": -0.02, "C10": -0.02, "C11": -0.02, "C12": -0.01, "C13": -0.04, "C14": -0.04, "C15": -0.03, "C16": -0.04, "C17": -0.05, "C18": -0.04, "C19": -0.04, "H1": 0.08, "H2": 0.12, "H3": 0.1, "H4": 0.05, "H5": 0.08, "H6": 0.05, "H7": 0.08, "H8": 0.05, "H9": 0.07, "H10": 0.07, "H11": 0.03, "H12": 0.08, "H13": 0.03}, "mean_basin_volumes_Å3": {"C": 9.9, "H": 6.5, "O": 18.4, "N": 13.5, "I": 41.7}}, "structure": {"cell": {"a": 8.89, "b": 7.892, "c": 11.159, "beta": 101.19}, "sites": [["C", "2a", 0.0124, -0.0049, 0.467], ["C", "2a", 0.0725, 0.4753, 0.7538], ["C", "2a", 0.085, 0.9833, 0.242], ["C", "2a", 0.1107, 0.482, 0.6352], ["C", "2a", 0.1378, 0.8251, 0.0633], ["C", "2a", 0.1631, 1, 0.4508], ["C", "2a", 0.1885, 0.4618, 0.859], ["C", "2a", 0.1917, 0.1148, 0.0738], ["C", "2a", 0.205, 0.8641, 0.9524], ["C", "2a", 0.2411, 0.0529, 0.9594], ["C", "2a", 0.2675, 0.4765, 0.6282], ["C", "2a", 0.3016, 0.0118, 0.5481], ["C", "2a", 0.3257, 0.906, 0.6504], ["C", "2a", 0.3396, 0.4557, 0.8478], ["C", "2a", 0.3792, 0.4644, 0.732], ["C", "2a", 0.4166, 0.126, 0.5327], ["C", "2a", 0.4271, 0.534, 0.2772], ["C", "2a", 0.4502, 0.639, 0.3794], ["C", "2a", 0.4614, 0.9158, 0.7362], ["H", "2a", 0.1212, 0.8292, 0.8709], ["H", "2a", 0.1584, 0.4567, 0.9484], ["H", "2a", 0.178, 0.1238, 0.8818], ["H", "2a", 0.2406, 0.8119, 0.6606], ["H", "2a", 0.3002, 0.4827, 0.5398], ["H", "2a", 0.3049, 0.7831, 0.9542], ["H", "2a", 0.3214, 0.5403, 0.21], ["H", "2a", 0.3622, 0.0824, 0.9649], ["H", "2a", 0.3637, 0.7313, 0.3907], ["H", "2a", 0.3999, 0.2055, 0.4518], ["H", "2a", 0.4282, 0.4435, 0.9293], ["H", "2a", 0.4987, 0.4615, 0.7232], ["H", "2a", 0.4822, 0.8283, 0.8126], ["O", "2a", 0.096, 0.6889, 0.0952], ["O", "2a", 0.199, 0.2564, 0.1155], ["N", "2a", 0.1323, 0.9754, 0.1272], ["N", "2a", 0.1958, 0.9956, 0.3365], ["I", "2a", 0.0421, 0.5205, 0.3586]], "relaxed_in": "r²SCAN+rVV10", "starting_structure": "a measured one from the Crystallography Open Database"}, "ground_state": {"method": "r²SCAN+rVV10", "program": "our DFT code", "energy_above_hull_meV_per_atom": 234, "magnetic_order": "none"}, "notes_on_the_results": {"notes": ["The remaining notes are on the crystal's structure and ground state.", "Its volume ends 7% smaller than in the measured structure from which it began. The calculation leaves out thermal and zero-point expansion."]}, "run_times": {"this_property": ["Our DFT code, r²SCAN+rVV10 single point with Bader charges (74 atoms, 60 k-points): 71 s on 16 vCPUs (Intel Xeon)."]}}